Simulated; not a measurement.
{"material": "amorphous Si₇₀B₂₃Ca₇ oxynitride with 19% N", "nominal_atomic_percent": {"B": 8.65, "Ca": 2.63, "N": 11.85, "O": 50.52, "Si": 26.34}, "how_its_cells_were_made": "The learned potential PET-MAD-S 1.6 cooled 6 melts of about 101 atoms (starting temperature 4000 to 4500 K) at 110 to 120 K/ps, with its pressure corrected to DFT's, to 45% of their starting temperature, and then to 300 K in a few ps. VASP, in r²SCAN+rVV10 without spin, then relaxed each glass's atoms and volume at 0 K. Springs kept the hot anions from pairing. So fast a quench leaves more disorder than a real glass has, and the composition may really crystallise or unmix.", "caution": "Some of these results are doubtful; see the notes after them.", "cell": "Number 5 of 6. One cell's values scatter about the glass's.", "atoms_in_the_cell": {"B": 10, "Ca": 2, "N": 12, "O": 51, "Si": 26}, "structure": {"method": "A learned potential's quench, last relaxed in r²SCAN+rVV10 by our DFT code.", "cubic_cell_side_angstrom": 11.002, "positions_angstrom": {"B": [[6.66, 8.98, 3.15], [9.14, 9.57, 0.57], [0.67, 1.98, 2.14], [6.97, 2.21, 2.48], [10.66, 9.65, 4.83], [0.19, 7.89, 5.22], [10.27, 1.0, 4.04], [10.95, 4.47, 10.47], [2.12, 8.36, 0.73], [8.13, 4.42, 3.01]], "Ca": [[2.62, 5.91, 4.28], [2.33, 0.8, 4.37]], "N": [[6.26, 4.33, 7.61], [10.37, 7.66, 8.52], [10.78, 8.55, 3.94], [5.37, 2.45, 9.94], [10.93, 2.13, 3.39], [10.07, 9.55, 1.45], [3.97, 4.98, 9.14], [6.55, 1.02, 3.15], [10.58, 9.02, 6.12], [4.9, 0.78, 7.55], [4.46, 0.05, 4.69], [4.03, 0.57, 1.72]], "O": [[9.71, 3.67, 5.15], [7.1, 0.43, 8.93], [3.04, 2.42, 8.74], [4.4, 3.12, 2.56], [3.17, 3.06, 0.2], [0.12, 1.65, 0.96], [9.03, 4.5, 1.97], [7.63, 3.8, 10.08], [2.02, 2.11, 2.35], [4.98, 10.74, 10.22], [2.32, 0.14, 7.77], [5.65, 9.29, 6.57], [9.13, 1.08, 10.34], [1.39, 7.66, 10.8], [10.3, 5.19, 7.11], [7.41, 3.29, 3.22], [3.3, 5.5, 2.17], [8.97, 0.95, 4.3], [6.45, 7.01, 5.44], [2.49, 0.2, 10.53], [1.43, 3.82, 5.02], [5.56, 9.58, 2.61], [0.08, 10.97, 4.47], [0.23, 4.94, 3.27], [6.96, 0.41, 5.83], [5.47, 5.44, 3.46], [0.14, 2.62, 6.95], [7.56, 9.68, 3.93], [2.73, 2.15, 6.26], [10.6, 3.28, 9.94], [8.25, 9.7, 10.63], [9.36, 10.25, 8.29], [1.06, 6.94, 5.41], [8.67, 3.21, 7.71], [2.03, 6.97, 8.39], [3.33, 9.0, 0.5], [10.92, 5.56, 9.68], [5.65, 4.52, 0.83], [8.09, 8.28, 7.12], [5.83, 7.06, 7.98], [3.89, 5.83, 6.81], [10.35, 6.91, 1.81], [8.39, 5.71, 8.71], [8.02, 5.5, 3.85], [0.3, 4.6, 0.77], [0.42, 0.96, 9.35], [1.81, 4.46, 7.56], [1.56, 8.47, 1.98], [1.11, 9.42, 9.06], [6.96, 2.25, 1.12], [6.85, 7.65, 2.94]], "Si": [[9.87, 3.67, 6.78], [4.68, 4.75, 2.18], [10.93, 8.37, 2.27], [9.93, 6.03, 8.46], [6.52, 7.93, 6.8], [3.47, 2.23, 1.57], [5.44, 10.86, 6.12], [10.58, 1.75, 10.44], [3.92, 3.36, 9.75], [2.81, 5.63, 8.04], [5.21, 5.53, 7.87], [0.01, 3.64, 4.19], [1.57, 3.28, 6.56], [5.58, 0.88, 9.18], [1.6, 10.91, 9.2], [6.44, 3.3, 0.01], [6.68, 6.4, 3.97], [8.48, 10.88, 9.47], [0.95, 7.84, 9.23], [9.59, 8.83, 7.49], [7.52, 0.28, 4.33], [7.62, 4.26, 8.49], [3.34, 1.36, 7.57], [10.44, 5.33, 1.91], [3.78, 10.55, 0.29], [5.1, 0.1, 3.08]]}}, "density": {"method": "The volume that VASP's r²SCAN+rVV10 gave after the learned potential's quench.", "known_error": "It was 4% from the measured density (root mean square) in 45 oxide glasses and dense films.", "g_per_cm3": 2.37}, "thermal_conductivity": {"method": "Calculated by the harmonic theory of Allen and Feldman, in r²SCAN+rVV10 without spin, by our plane-wave PAW DFT code. That relaxed the cell's atoms again at its volume, to 0.003 eV/Å, and found its force constants by perturbation theory, at 500 eV and Γ. They were interpolated to 4×4×4 wavevectors, with the long-ranged forces of the Born charges. A mode's diffusivity sums its couplings to the others by the heat flux, and we gave that sum's delta function a Gaussian's standard deviation of 1.7 meV, which is four spacings of the lower half of the modes. The modes have Bose–Einstein statistics, and the structure is frozen at every temperature. Anharmonicity, the long free paths of sound waves, any electrons' heat and a film's interfaces are left out.", "known_error": "It usually reads low, and it failed its check on films. For about 55 bulk oxide glasses at room temperature, it gave a median 0.8 of the measured value, and 0.65 to 1.1 for eight in ten. About a quarter of those were measured as diffusivities, which we multiplied by our own heat capacities. For 19 oxide and nitride films the median was 0.8 too, but that range was 0.5 to 1.6, and it predicted the changes between one laboratory's films no better than assuming none. In–Zn and In–Ga–Zn oxides read 0.45 to 0.75, and no oxide of Hf or Zr could be checked. Other temperatures are nearly unchecked, and the cold values can be much lower still, as Si₃N₄'s was at 100 K.", "cautions": ["Some of these results are doubtful; see the notes after them."], "at_300_k_w_per_m_k": 0.905, "along_x_y_and_z_at_300_k_w_per_m_k": [0.887, 0.975, 0.854], "by_temperature_w_per_m_k": {"100 K": 0.431, "150 K": 0.61, "200 K": 0.739, "250 K": 0.834, "300 K": 0.905, "400 K": 1.0, "500 K": 1.07, "600 K": 1.11}, "notes_on_the_results": {"cautions": ["In this cell, some interpolated modes away from Γ are imaginary, and are left out."]}}, "dielectric_response": {"method": "Perturbation theory in r²SCAN+rVV10 by our DFT code, on a shifted 2×2×2 mesh, with the ions' part from the harmonic modes at Γ. One soft mode can dominate that part in a cell.", "known_error": "These weren't themselves checked against measurements. In 356 oxide cells both constants were a median 2% above those of a method in VASP, whose static constant erred by about 25% against measured oxides. That one was 1.6 to 1.8 times too high for five of nine films with much La or Zr, and only 0.4 to 0.6 of the four highest measured constants, those of Nb₂O₅, SrTa₂O₆, LaLuO₃ and a bismuth borate.", "electronic_dielectric_constant": 2.52, "static_dielectric_constant": 5.42, "mean_born_charges_e": {"B": 2.12, "Ca": 2.4, "N": -2.0, "O": -1.69, "Si": 3.24}}, "notes_on_the_results": {"caution": ["In this cell, as last relaxed in r²SCAN+rVV10 by our DFT code, boron has only two neighbours within 2 Å at 1 of 10 sites. The learned potential's fast quench often leaves such atoms, which a real glass needn't have. In r²SCAN+rVV10, cells with them typically have a harmonic mode at 1,800 to 2,100 cm⁻¹, which cells without them lack."]}, "run_times": ["r²SCAN+rVV10 relaxation, perturbation theory with a field and Allen–Feldman sums in our DFT code (101 atoms): 396 s on 16 vCPUs (AMD EPYC)."]}